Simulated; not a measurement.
{"material": "A free film of tetragonal (P4₂/nmc) ZrO2 with (110) faces, 2 layers of cations thick, at its crystal's own lattice, with 2 × (H2O taken up) on each face of the cell", "series": ["A free film of tetragonal (P4₂/nmc) ZrO2 with (110) faces, 2 layers of cations thick, at its crystal's own lattice, with both faces ended alike. What changes is the ending.", "A free film of tetragonal (P4₂/nmc) ZrO2 with (110) faces, at its crystal's own lattice, with 2 × (H2O taken up) on each face of the cell. What changes is the thickness.", "A free film of a compound in the phase tetragonal (P4₂/nmc) with (110) faces, 2 layers of cations thick, at its crystal's own lattice, with 2 × (H2O taken up) on each face of the cell. What changes is the compound.", "A free film of ZrO2 with faces that come from the fluorite cube's {100}, 2 layers of cations thick, at its crystal's own lattice, with 2 × (H2O taken up) on each face of the cell. What changes is the phase and its face."], "method": "Plane-wave PAW DFT in VASP 6.6.1, with static nuclei and a 600 eV cutoff, on a neutral periodic film of Zr4O12H8 with 14 Å of vacuum and a dipole correction. It was cut from the crystal's r²SCAN+rVV10 structure (indexed on a cell of 3.595, 3.595 and 5.204 Å at 90.0°, 90.0° and 90.0°), with a face of 5.084 × 5.204 Å at 90.0°. Energies are on a 2×2 k-mesh that is shifted off Γ. Levels are on a 2×2 one with Γ, which can miss a band's edge, and so are HSE06's energies, as differences from r²SCAN+rVV10's. One-shot HSE06 is HSE06's energy and levels on r²SCAN+rVV10's orbitals, without self-consistency. There is no vibrational energy, substrate or electrode. The learned potential PET-MAD, with an electrostatic term of ours, relaxed 543 arrangements of a face on 1 cut of the crystal, with the inside held, and then 33 whole films. With its steps, r²SCAN+rVV10 relaxed 3 structures, and this is the lowest that keeps the phase. The others ended +0.07 and +0.10 eV from it. No larger cell was searched, and no other phase unless the film fell into it. Every atom was free, with no symmetry. The other functionals' values are single points on that structure and on its crystal's. By our own marks, a film keeps its phase if at most a twentieth of its middle layers' bonds break, as few are new, and as vectors they lie within 0.3 Å of the crystal's on average, and keep 40% of the differences between their lengths. A bond that moves by over 1.2 Å counts as broken.", "known_errors": ["r²SCAN+rVV10's adsorption energies of water, with no vibrations, against 10 heats measured on oxides' powders: 39% off on average (our mark is 25%), and 10 are too large in size; the changes between them are 59% off (mark 50%), and 26 of 33 go the right way. This missed our marks.", "r²SCAN+rVV10's adsorption energies of water and ammonia, with no vibrations, against 6 from thermal desorption off single faces of TiO2 and MgO: 24% off on average (our mark is 25%), and 5 are too large in size; the changes between them are 40% off (mark 50%), and 6 of 6 go the right way. This met our marks.", "r²SCAN+rVV10's surface energies with water, against 7 measured on powders: 62% off on average (our mark is 25%), and 0 are too large in size; the changes between them are 92% off (mark 50%), and 13 of 17 go the right way. This missed our marks.", "The crystals' ionisation energies in HSE06, one-shot or self-consistent, against 9 from photoemission on oxides and GaN: 7% off on average (our mark is 10%), and 3 are too large in size; the changes between them are 71% off (mark 50%), and 24 of 27 go the right way. This missed our marks.", "A search with twice the effort, from another seed, found a lower form, by over 0.02 J/m², in 3 of 34 films with an ending or moved ions that keep their phase. The largest gain was 0.09 J/m², or 8% of their mean surface energy.", "The records give the forms so found, but a film with no such start may have missed as much.", "With hydrogen on the faces, the levels depend on which of several nearly tied arrangements is lowest. In 33 of our first 94 watered films with several forms, those within 0.1 eV of each other differed by over 0.5 eV in the vacuum's step, and by up to 1.9 eV, or 30% of an ionisation energy.", "In PBEsol, Quantum ESPRESSO's energies for each area differ from VASP's by 1.1% on average, in 82 of our bare films.", "On average over the 319 of our bare ZrO2 films that had both, one-shot HSE06 differs from self-consistent HSE06 by 0.2% in the energy for each area, +0.05 eV (+0.6%) in the ionisation energy and +0.12 eV (+2.4%) in the gap."], "doubts": ["Some of these results are doubtful; see the notes after them."], "thickness_at_the_crystal's_density_nm": 0.51, "r²SCAN+rVV10_phase": "Of the 16 bonds that its middle has as cut, it has broken 0, and it has made 0 new. As vectors they lie 0.09 Å from the crystal's, and have 103% of the differences between their lengths. The coordination there is 7.1. So it keeps its phase.", "energies": {"about": "The film's energy over that of its crystal and the gases, for the area of its two faces, so it's their mean. The cell takes up 4 H2O, as free molecules at 0 K.", "surface_energy_J_per_m2": {"r²SCAN+rVV10": -0.223, "r²SCAN": -0.244, "PBEsol": -0.278, "LDA": -0.612, "one-shot HSE06": -0.104, "HSE06": -0.109}, "the_compound's_usual_phase": "monoclinic (P2₁/c)", "the_film's_energy_over_that_phase's_crystal_and_the_gases_meV_per_cation": {"r²SCAN+rVV10": -123.4, "r²SCAN": -121.6, "PBEsol": -150.5, "LDA": -450.8, "one-shot HSE06": 10.7, "HSE06": 5.5}, "its_own_crystal's_part_of_that_meV_per_cation": {"r²SCAN+rVV10": 60.9, "r²SCAN": 79.8, "PBEsol": 78.7, "LDA": 54.7, "one-shot HSE06": 96.6, "HSE06": 95.3}, "coverage": "7.56 × (H2O taken up) per nm²", "energy_of_the_change_from_the_bare_film_eV": {"for": "each (H2O taken up)", "r²SCAN+rVV10": -2.597, "r²SCAN": -2.425, "PBEsol": -2.335, "LDA": -2.845, "one-shot HSE06": -2.247, "HSE06": -2.248, "methods_agree_on_the_sign": "yes"}}, "r²SCAN+rVV10_stress": {"about": "The film's stress beyond its crystal's, as the mean of its two faces. It's positive where a face would shrink, and x is along the cell's first axis.", "surface_stress_N_per_m": {"xx": -0.54, "yy": -0.5, "xy": 0.01}}, "levels_eV": {"the_top's_vacuum_over_the_bottom's": {"r²SCAN+rVV10": 0.01, "r²SCAN": 0.01, "PBEsol": 0.01, "LDA": 0.01, "HSE06": 0.01}, "about_the_edges": "Against the vacuum beside each face. The film's own edges are its last filled and first empty levels, wherever in the film they lie. The crystal's edges are those of the bulk, placed by the mean potential at the middle layers' cations, so they leave out surface states and confinement.", "the_film's_own_edges": {"r²SCAN+rVV10": {"top": {"ionisation_energy": 5.79, "electron_affinity": 0.97}, "bottom": {"ionisation_energy": 5.79, "electron_affinity": 0.96}, "gap": 4.82}, "one-shot HSE06": {"top": {"ionisation_energy": 6.57, "electron_affinity": 0.59}, "bottom": {"ionisation_energy": 6.56, "electron_affinity": 0.59}, "gap": 5.97}, "HSE06": {"top": {"ionisation_energy": 6.53, "electron_affinity": 0.79}, "bottom": {"ionisation_energy": 6.53, "electron_affinity": 0.78}, "gap": 5.74}}, "the_crystal's_edges": {"r²SCAN+rVV10": {"top": {"ionisation_energy": 6.05, "electron_affinity": 1.47}, "bottom": {"ionisation_energy": 6.04, "electron_affinity": 1.46}, "gap": 4.58}, "one-shot HSE06": {"top": {"ionisation_energy": 6.77, "electron_affinity": 0.98}, "bottom": {"ionisation_energy": 6.76, "electron_affinity": 0.97}, "gap": 5.79}, "HSE06": {"top": {"ionisation_energy": 6.75, "electron_affinity": 1.05}, "bottom": {"ionisation_energy": 6.74, "electron_affinity": 1.04}, "gap": 5.7}}, "change_in_the_crystal's_ionisation_energy_from_the_bare_film_as_the_faces'_mean": {"r²SCAN+rVV10": -1.43, "one-shot HSE06": -1.45, "HSE06": -1.49, "methods_agree_on_the_sign": "yes"}}, "r²SCAN+rVV10_structure": {"about": "Coordinations are Hoppe's effective ones, with their weighted bond lengths. An anion's charge is Bader's, with its hydrogens'. A face's anions are those down to 1.2 Å under its outer layer of cations.", "space_group_within_0.05_A": "P2_1/c", "its_cut_leaves_two_like_faces": true, "the_crystal": {"coordination": 6.7, "bond_A": 2.156, "bader_charge_e": 2.69, "anions": ["8 O on 4 cations at 2.23 Å, -1.34 e"]}, "layers_of_cations_from_the_top": {"coordination": [7.1, 7.1], "bond_A": [2.18, 2.18], "bader_charge_e": [2.71, 2.71]}, "spacings_between_them_A": [2.548], "their_changes_from_the_crystal's_percent": [0.3], "each_face's_anions_and_any_foreign_ones_inside": {"top": ["4 OH on 2 cations at 2.23 Å, -0.69 e"], "bottom": ["4 OH on 2 cations at 2.23 Å, -0.69 e"]}, "cell_A": [[5.084, 0.0, 0.0], [0.0, 5.204, 0.0], [0.0, 0.0, 20.7]], "fractional_positions": {"H": "0.2530 0.2441 0.6615; 0.2448 0.7442 0.6615; 0.5530 0.9704 0.6258; 0.9451 0.4704 0.6257; 0.0527 0.0215 0.3744; 0.4455 0.5215 0.3744; 0.7542 0.7491 0.3385; 0.7444 0.2491 0.3385", "O": "0.3103 0.1692 0.6215; 0.1876 0.6692 0.6215; 0.6831 0.8366 0.6143; 0.8149 0.3365 0.6142; 0.2492 0.2974 0.5033; 0.2489 0.7974 0.5032; 0.7487 0.6931 0.4969; 0.7495 0.1931 0.4968; 0.1833 0.1552 0.3859; 0.3150 0.6551 0.3858; 0.8107 0.8226 0.3788; 0.6876 0.3226 0.3787", "Zr": "0.5044 0.5047 0.5617; 0.9935 0.0046 0.5616; 0.0048 0.4863 0.4385; 0.4934 0.9862 0.4385"}}, "notes_on_the_results": {"doubts": ["The bare film keeps this phase only while its symmetry is held, and the ending's energy counts from that held film."]}, "run_times": ["a crystal's r²SCAN+rVV10 relaxation in VASP, with steps from PET-MAD, 2 runs (12 atoms): 274 to 305 s each on 16 vCPUs (AMD EPYC).", "a search of the faces with the learned potential PET-MAD, 5 runs (12 to 24 atoms): 122 to 256 s each on 16 vCPUs (AMD EPYC, Intel Xeon).", "a film's r²SCAN+rVV10 relaxation in VASP, with steps from PET-MAD, 6 runs (12 atoms): 163 to 1,588 s each on 8 vCPUs (AMD EPYC, Intel Xeon).", "a film's r²SCAN+rVV10 relaxation in VASP, with steps from PET-MAD, 3 runs (24 atoms): 165 to 284 s each on 16 vCPUs (AMD EPYC).", "relaxations with the learned potential PET-MAD, 2 runs (12 to 24 atoms): 26 to 27 s each on 8 vCPUs (AMD EPYC, Intel Xeon).", "a film's single points in VASP, in r²SCAN+rVV10, r²SCAN, PBEsol and the LDA, with Bader's charges by critic2 (24 atoms): 220 s on 16 vCPUs (AMD EPYC).", "a film's one-shot HSE06 single point in VASP, after one in r²SCAN+rVV10, 2 runs (12 to 24 atoms): 127 to 134 s each on 16 vCPUs (AMD EPYC, Intel Xeon).", "a film's HSE06 single point in VASP, after one in r²SCAN+rVV10, 2 runs (12 to 24 atoms): 419 to 519 s each on 16 vCPUs (AMD EPYC, Intel Xeon).", "a crystal's single points in VASP, in r²SCAN+rVV10, r²SCAN, PBEsol and the LDA, with Bader's charges by critic2 (12 atoms): 221 s on 8 vCPUs (AMD EPYC).", "a crystal's one-shot HSE06 single point in VASP, after one in r²SCAN+rVV10, 3 runs (12 atoms): 158 to 197 s each on 8 vCPUs (AMD EPYC).", "a crystal's HSE06 single point in VASP, after one in r²SCAN+rVV10 (12 atoms): 736 s on 16 vCPUs (AMD EPYC).", "a crystal's single points in VASP, in r²SCAN+rVV10, r²SCAN, PBEsol and the LDA, with Bader's charges by critic2, 2 runs (12 atoms): 155 to 179 s each on 16 vCPUs (AMD EPYC).", "a crystal's HSE06 single point in VASP, after one in r²SCAN+rVV10, 2 runs (12 atoms): 952 to 1,148 s each on 32 vCPUs (AMD EPYC).", "a film's single points in VASP, in r²SCAN+rVV10, r²SCAN, PBEsol and the LDA, with Bader's charges by critic2 (12 atoms): 269 s on 8 vCPUs (AMD EPYC).", "a molecule's r²SCAN+rVV10 relaxation in VASP, and its single points in the other functionals (3 atoms): 457 s on 16 vCPUs (AMD EPYC)."]}